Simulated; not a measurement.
{"material": "amorphous SiO₂/largely crystalline HfO₂ with an oxide layer of 75% Na and 25% Tb", "family": "dipole layers between amorphous silica and largely crystalline hafnia", "design": {"dopant": "Na", "codopant": "Tb", "share": 25}, "added_cations_1e14_per_cm2": {"Na": 5.44, "Tb": 1.81}, "method": "Learned potentials made this structure. NEP89 quenched the two films, and PET-MAD relaxed them, and then, with every mass set to 25 u, melted the middle of the stack at 5000 K, held it at 3200 K for 4.5 ps, cooled it to 1400 K in 9 ps and then to 100 K, and relaxed it. r²SCAN in our DFT code at 500 eV (PAW, Γ point, dipole correction) then relaxed it for up to 12 steps, towards 0.12 eV/Å. Atoms tagged 0 stayed where the potentials put them, and those tagged 2 moved as one body. The undoped stacks' and crystalline oxides' values were calculated beforehand in our DFT code, with the same PAW files. A threshold shift is the vacuum step of a blank, which is the same stack with a layer of HfO₂, less this stack's. The learned potential is poor for open 4f shells, so it melted Y in place of Tb, and only the DFT relaxation tells the two apart. There Tb is trivalent, with its 4f electrons held in the core, so their levels are left out of the gap.", "check_against_measurements": "This method missed its check: for six elements, differences between mean shifts were 0.32 V off, where 0.25 was allowed and predicting no change gives 0.44. That supports a large change's direction, and not its size. The other quantities are unchecked. No measured shift was compared for Na. No measured shift was compared for Tb.", "limits": "There is no silicon channel, gate metal or fixed charge, and the layer was put at the interface by hand. The potentials have no explicit long-range electrostatics. PET-MAD's energies favour large dipoles more than r²SCAN's do, so it probably exaggerates differences between layers. The slab's free faces can set its gap. The melt's height is fixed by an assumed volume for each oxide, which the added thickness mostly repeats.", "note": "This is one small glass. Its step scatters from glass to glass by 0.6 to 1.2 V, depending on the layer, so only the mean of many is a prediction. A state's shares are as our DFT code divides it among the atoms, and another division would give other shares.", "caution": "Some of these results are doubtful; see the notes after them.", "zero_of_the_shifts": "The blank only adds HfO₂ to HfO₂, which should shift nothing, yet its vacuum step lies 0.26 ± 0.05 V from that of the stack with no layer, for an unknown cause. So the zero of these shifts is unsure by about that much, and those from the blank were mostly more negative than the measured ones.", "threshold_shift_of_all_cells_V": {"mean": -1.317, "standard_error": 0.083, "cells": 126, "mean_from_the_stack_with_no_layer": -1.059}, "r2SCAN": {"vacuum_step_hafnia_less_silica_eV": -0.328, "slab_gap_eV": 4.402, "highest_filled_state_shares": {"O": 0.95, "Si": 0.0, "Hf": 0.04, "Tb": 0.0, "Na": 0.0}, "lowest_empty_state_shares": {"O": 0.64, "Si": 0.17, "Hf": 0.04, "Tb": 0.02, "Na": 0.13}, "threshold_shift_V": -1.023, "largest_force_left_eV_per_angstrom": 0.091, "dopants": {"Na": {"effective_coordination_number": 3.83, "oxygen_bond_angstrom": 2.344, "share_of_its_oxygens_on_Si": 0.24, "share_of_its_oxygens_on_Hf": 0.86}, "Tb": {"effective_coordination_number": 4.52, "oxygen_bond_angstrom": 2.209, "share_of_its_oxygens_on_Si": 0.3, "share_of_its_oxygens_on_Hf": 0.7}}, "Si_O_Si_bridges": 46, "oxygens_on_one_Si": 4, "O_O_bonds": 0}, "structure_from_the_learned_potentials": {"cell_angstrom": [10.5, 10.5, 28.0], "elements": "O O O O Si O O Si O Si O Si O O O O O Si Si O O Si Si Si O Si O O O Si O O O Si Si O O O Si O Si O O Si O Si O O Si O O O O O Si O O O O O O Si O Si Si O O O Si O O Si O O Hf O O O O O Hf O Hf Hf O O O Hf Hf O Hf Hf O O Hf Hf O O O O O O O O O Hf O O Hf Hf O O O O O O O Hf O O O Hf Hf Hf O Hf Hf O O O Hf O O O Hf O O O Hf O Hf O Hf O Tb Tb Na O O Na Na Na Na Na O O O O", "tags": "11101010110011101010101001111111010100000111000000000001100111001111000111221212221211212222211111112212122121221211212111211122221221122111212211111111111111", "positions_angstrom": [[1.827, 4.552, 11.195], [7.88, 8.409, 9.464], [7.989, 4.215, 11.299], [5.884, 2.443, 5.348], [10.447, 0.896, 10.937], [0.564, 1.267, 5.263], [6.587, 2.179, 11.591], [8.22, 1.629, 8.148], [8.573, 5.999, 9.326], [4.849, 5.01, 9.806], [4.979, 0.571, 7.113], [3.121, 4.092, 7.531], [7.096, 9.897, 11.531], [0.552, 8.765, 9.621], [7.56, 6.717, 11.825], [8.508, 2.124, 5.108], [9.211, 0.063, 10.266], [9.2, 8.319, 5.725], [1.605, 7.867, 8.805], [8.0, 7.351, 5.119], [5.527, 0.719, 9.816], [5.835, 0.018, 8.366], [8.363, 9.263, 10.732], [1.862, 1.843, 8.625], [3.276, 1.653, 5.479], [4.507, 7.754, 8.886], [8.212, 2.282, 9.612], [3.56, 4.931, 8.834], [10.047, 5.689, 11.393], [1.052, 5.935, 10.887], [6.144, 4.073, 9.475], [1.256, 6.334, 9.301], [7.012, 6.582, 7.396], [8.476, 5.788, 10.962], [3.934, 6.487, 6.018], [3.07, 8.262, 9.429], [9.583, 1.3, 7.345], [5.411, 6.386, 5.323], [4.66, 1.943, 6.298], [0.157, 7.94, 5.076], [6.974, 6.236, 5.795], [0.958, 10.25, 11.661], [2.944, 2.393, 9.804], [7.147, 3.197, 10.383], [1.915, 0.639, 7.534], [9.534, 1.0, 5.741], [1.792, 3.168, 7.663], [2.84, 7.321, 5.158], [8.152, 7.243, 8.356], [7.395, 0.229, 7.96], [2.162, 9.77, 5.273], [4.149, 7.168, 7.459], [7.429, 4.682, 5.477], [3.195, 5.057, 6.243], [1.643, 8.293, 5.656], [5.02, 0.464, 12.628], [5.176, 6.606, 9.843], [9.048, 9.944, 5.474], [7.467, 2.858, 7.39], [9.489, 8.535, 11.708], [4.35, 4.335, 11.186], [5.996, 0.586, 11.383], [4.41, 3.12, 7.387], [1.981, 0.748, 5.888], [2.99, 3.376, 11.161], [0.626, 1.571, 9.63], [5.499, 8.975, 8.623], [3.069, 2.499, 12.491], [7.337, 3.072, 5.782], [9.196, 7.953, 7.328], [1.437, 8.235, 7.252], [0.564, 8.728, 11.245], [6.696, 2.094, 14.625], [0.418, 8.57, 19.312], [2.196, 0.626, 22.496], [0.444, 7.024, 22.92], [8.703, 1.281, 17.751], [2.2, 9.872, 20.912], [7.451, 9.205, 19.158], [5.697, 9.88, 20.908], [9.196, 0.627, 22.494], [5.697, 7.353, 21.109], [9.36, 10.148, 18.68], [5.696, 0.629, 22.493], [4.037, 8.614, 19.274], [0.739, 0.509, 18.472], [5.696, 2.103, 21.103], [7.583, 2.381, 16.557], [7.448, 8.466, 21.392], [7.447, 4.584, 22.865], [5.696, 5.879, 22.497], [0.448, 3.212, 21.394], [3.948, 4.583, 22.869], [0.384, 3.451, 19.291], [4.772, 2.217, 13.809], [9.855, 4.759, 15.402], [3.927, 1.439, 15.382], [9.154, 6.561, 18.463], [8.516, 4.843, 13.992], [5.938, 6.384, 17.929], [0.447, 4.582, 22.866], [9.197, 7.348, 21.099], [8.616, 4.144, 16.98], [7.45, 7.026, 22.919], [5.415, 8.91, 16.99], [7.448, 3.216, 21.391], [2.197, 7.345, 21.106], [9.472, 9.005, 17.105], [3.946, 8.464, 21.396], [9.271, 4.676, 18.797], [7.447, 9.834, 22.867], [0.445, 9.832, 22.863], [7.432, 3.804, 19.279], [2.197, 2.095, 21.105], [3.698, 0.515, 18.408], [6.091, 1.074, 17.515], [3.945, 7.025, 22.924], [5.617, 4.673, 18.744], [9.198, 2.098, 21.105], [0.786, 5.343, 17.574], [4.016, 3.258, 19.217], [2.168, 4.32, 18.696], [3.946, 3.215, 21.394], [4.163, 7.359, 17.432], [5.717, 3.541, 17.06], [2.145, 9.706, 18.806], [2.196, 5.875, 22.498], [5.696, 4.631, 20.91], [3.946, 1.775, 22.92], [3.948, 9.833, 22.869], [4.265, 2.072, 17.31], [7.446, 1.776, 22.918], [9.194, 9.876, 20.909], [1.079, 4.3, 14.59], [5.639, 9.953, 18.658], [9.198, 4.625, 20.908], [0.447, 1.773, 22.924], [3.573, 5.712, 18.506], [0.164, 7.417, 17.388], [2.136, 8.268, 17.357], [9.196, 5.878, 22.492], [10.048, 6.748, 15.584], [0.448, 8.461, 21.391], [2.199, 4.624, 20.913], [8.381, 2.798, 13.306], [3.015, 4.828, 15.308], [7.548, 7.717, 17.303], [3.8, 6.77, 15.616], [9.998, 1.884, 12.102], [4.671, 9.656, 14.954], [9.144, 7.113, 13.474], [0.325, 2.065, 17.03], [1.146, 2.241, 13.635], [6.218, 5.607, 13.325], [9.316, 2.511, 15.226], [2.614, 3.309, 16.998], [4.64, 4.132, 14.117], [1.394, 7.383, 11.703]]}, "structure_after_r2SCAN": {"cell_angstrom": [10.5, 10.5, 28.0], "elements": "O O O O Si O O Si O Si O Si O O O O O Si Si O O Si Si Si O Si O O O Si O O O Si Si O O O Si O Si O O Si O Si O O Si O O O O O Si O O O O O O Si O Si Si O O O Si O O Si O O Hf O O O O O Hf O Hf Hf O O O Hf Hf O Hf Hf O O Hf Hf O O O O O O O O O Hf O O Hf Hf O O O O O O O Hf O O O Hf Hf Hf O Hf Hf O O O Hf O O O Hf O O O Hf O Hf O Hf O Tb Tb Na O O Na Na Na Na Na O O O O", "tags": "11101010110011101010101001111111010100000111000000000001100111001111000111221212221211212222211111112212122121221211212111211122221221122111212211111111111111", "positions_angstrom": [[1.798, 4.557, 11.14], [7.871, 8.427, 9.44], [7.969, 4.246, 11.251], [5.884, 2.443, 5.348], [10.45, 0.905, 10.941], [0.564, 1.267, 5.263], [6.572, 2.204, 11.547], [8.22, 1.629, 8.148], [8.581, 6.006, 9.311], [4.827, 5.012, 9.805], [4.979, 0.571, 7.113], [3.121, 4.092, 7.531], [7.065, 9.919, 11.499], [0.527, 8.774, 9.605], [7.494, 6.76, 11.746], [8.508, 2.124, 5.108], [9.199, 0.085, 10.264], [9.2, 8.319, 5.725], [1.586, 7.872, 8.805], [8.0, 7.351, 5.119], [5.508, 0.736, 9.796], [5.835, 0.018, 8.366], [8.34, 9.284, 10.714], [1.862, 1.843, 8.625], [3.276, 1.653, 5.479], [4.49, 7.76, 8.889], [8.213, 2.301, 9.598], [3.545, 4.937, 8.827], [10.018, 5.715, 11.383], [1.018, 5.942, 10.867], [6.118, 4.083, 9.446], [1.222, 6.341, 9.277], [7.012, 6.582, 7.396], [8.452, 5.815, 10.948], [3.934, 6.487, 6.018], [3.052, 8.269, 9.424], [9.583, 1.3, 7.345], [5.411, 6.386, 5.323], [4.66, 1.943, 6.298], [0.157, 7.94, 5.076], [6.974, 6.236, 5.795], [0.948, 10.242, 11.651], [2.947, 2.389, 9.789], [7.135, 3.218, 10.349], [1.915, 0.639, 7.534], [9.534, 1.0, 5.741], [1.792, 3.168, 7.663], [2.84, 7.321, 5.158], [8.152, 7.243, 8.356], [7.395, 0.229, 7.96], [2.162, 9.77, 5.273], [4.149, 7.168, 7.459], [7.429, 4.682, 5.477], [3.195, 5.057, 6.243], [1.643, 8.293, 5.656], [4.98, 0.519, 12.596], [5.147, 6.608, 9.844], [9.048, 9.944, 5.474], [7.467, 2.858, 7.39], [9.463, 8.552, 11.686], [4.324, 4.319, 11.172], [5.974, 0.622, 11.366], [4.41, 3.12, 7.387], [1.981, 0.748, 5.888], [2.953, 3.379, 11.141], [0.626, 1.568, 9.623], [5.485, 8.977, 8.618], [3.003, 2.505, 12.468], [7.337, 3.072, 5.782], [9.196, 7.953, 7.328], [1.437, 8.235, 7.252], [0.539, 8.73, 11.23], [6.659, 2.262, 14.554], [0.367, 8.814, 19.114], [2.129, 0.923, 22.308], [0.377, 7.322, 22.732], [8.636, 1.535, 17.652], [2.133, 10.17, 20.724], [7.392, 9.448, 18.974], [5.63, 10.177, 20.72], [9.128, 0.924, 22.306], [5.63, 7.65, 20.921], [9.31, 10.375, 18.5], [5.629, 0.927, 22.304], [3.977, 8.851, 19.076], [0.686, 0.737, 18.276], [5.629, 2.4, 20.914], [7.508, 2.627, 16.481], [7.381, 8.764, 21.204], [7.38, 4.882, 22.677], [5.629, 6.177, 22.309], [0.381, 3.51, 21.206], [3.881, 4.881, 22.68], [0.316, 3.736, 19.093], [4.727, 2.306, 13.769], [9.829, 4.973, 15.255], [3.866, 1.539, 15.313], [9.129, 6.822, 18.27], [8.453, 4.991, 13.875], [5.896, 6.653, 17.723], [0.38, 4.88, 22.677], [9.13, 7.645, 20.911], [8.562, 4.395, 16.815], [7.383, 7.324, 22.731], [5.353, 9.2, 16.793], [7.38, 3.514, 21.203], [2.13, 7.643, 20.918], [9.427, 9.265, 16.896], [3.878, 8.762, 21.208], [9.194, 4.947, 18.626], [7.38, 10.132, 22.679], [0.378, 10.129, 22.674], [7.36, 4.073, 19.08], [2.13, 2.393, 20.916], [3.646, 0.776, 18.308], [6.035, 1.361, 17.432], [3.878, 7.322, 22.736], [5.544, 4.959, 18.555], [9.131, 2.396, 20.916], [0.778, 5.608, 17.326], [3.945, 3.538, 19.04], [2.106, 4.58, 18.507], [3.879, 3.513, 21.206], [4.124, 7.636, 17.215], [5.638, 3.801, 16.898], [2.09, 9.95, 18.618], [2.129, 6.173, 22.309], [5.629, 4.928, 20.722], [3.879, 2.073, 22.732], [3.881, 10.131, 22.681], [4.196, 2.312, 17.197], [7.378, 2.074, 22.729], [9.127, 10.173, 20.721], [1.036, 4.517, 14.405], [5.579, 10.2, 18.491], [9.13, 4.922, 20.72], [0.38, 2.071, 22.735], [3.519, 5.948, 18.208], [0.116, 7.674, 17.181], [2.093, 8.528, 17.142], [9.129, 6.176, 22.303], [9.955, 6.969, 15.403], [0.38, 8.759, 21.203], [2.132, 4.922, 20.725], [8.379, 2.896, 13.252], [2.949, 5.08, 15.196], [7.504, 7.992, 17.117], [3.818, 7.064, 15.371], [10.017, 1.909, 12.09], [4.373, 9.658, 14.719], [8.927, 7.296, 13.457], [0.242, 2.342, 16.945], [1.104, 2.342, 13.691], [6.164, 5.69, 13.348], [9.326, 2.707, 15.151], [2.525, 3.508, 16.835], [4.539, 4.22, 14.053], [1.38, 7.388, 11.671]]}, "notes_on_the_results": {"known_limit": "Where our DFT code holds a lanthanide's 4f shell in the core, it uses pslibrary's PAW files with an added f projector. That projector was set by agreement with VASP, so a repeat in VASP isn't wholly independent. "}, "run_times": ["melt and quench of 2 cells with the learned potential PET-MAD, 64 runs (158 atoms): 2,491 to 6,196 s each on 4 vCPUs (AMD EPYC, Intel Xeon).", "r²SCAN relaxation in our DFT code, 127 runs (158 atoms): 100 to 1,220 s each on 16 vCPUs (AMD EPYC, Intel Xeon).", "HSE06 single point in our DFT code, 4 runs (158 atoms): 748 to 918 s each on 16 vCPUs (Intel Xeon)."]}